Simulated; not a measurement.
{"formula": "Ba2CaCu2HgO6", "space_group": "P4/mmm", "property": "dielectric response", "method": {"name": "r²SCAN finite displacements for the vibrations and the Born charges, by forces and Berry phases, and HSE06 perturbation theory for the electronic permittivity, at 0 K, in its magnetic order", "program": "dft", "known_error": "In our tests of this method on magnetic insulators in which HSE06 gave a value, most of them with a U, the electronic permittivity was typically 5% from the measured one (12 crystals, whose mean errors reached 10%), and the static one typically 7% (15, many measured at room temperature, whose mean errors reached 21%)."}, "notes": ["Perturbation theory here doesn't take r²SCAN with spin, so the electronic permittivity is HSE06's, on the same structure.", "The indices and the reflectance, at normal incidence, hold well below the gap and above the vibrations, and the polarisability is by Clausius and Mossotti's relation. A single permittivity is a mean over directions, and the single index and the reflectance follow from the mean electronic permittivity. The principal indices are listed lowest first, and the birefringence is their spread.", "Tensors have x along a and y in the plane of a and b, and a Born tensor is that of the atom at its site's listed position, with a row for each direction of the field. An element's sites are numbered in the structure's order.", "The listed frequencies are harmonic, at Γ and transverse, with each degenerate set given once. Stability away from Γ wasn't calculated.", "The values leave out spin–orbit coupling.", "The remaining notes are on the crystal's structure and ground state.", "r²SCAN can choose the wrong magnetic order, or give one to a crystal that really has none."], "caution": "Some of these results are doubtful; see the notes after them.", "values": {"static_permittivity": 11.2, "electronic_permittivity": 4.37, "ionic_permittivity": 6.85, "refractive_index": 2.09, "principal_refractive_indices": [2.062, 2.103, 2.103], "birefringence": 0.042, "reflectance_below_the_gap": 0.124, "electronic_polarisability_Å3_per_formula_unit": 24.2, "static_permittivity_tensor": [[11.6, 0, 0], [0, 11.6, 0], [0, 0, 10.4]], "electronic_permittivity_tensor": [[4.42, 0, 0], [0, 4.42, 0], [0, 0, 4.25]], "born_charges_e": [{"site": "Ba", "mean": 2.74, "tensor": [[2.69, 0, 0], [0, 2.69, 0], [0, 0, 2.84]]}, {"site": "Ca", "mean": 2.53, "tensor": [[2.35, 0, 0], [0, 2.35, 0], [0, 0, 2.91]]}, {"site": "Cu", "mean": 1.9, "tensor": [[2.61, 0, 0], [0, 2.61, 0], [0, 0, 0.48]]}, {"site": "Hg", "mean": 0.99, "tensor": [[0.04, 0, 0], [0, 0.04, 0], [0, 0, 2.9]]}, {"site": "O1", "mean": -1.85, "tensor": [[-1.46, 0, 0], [0, -1.46, 0], [0, 0, -2.63]]}, {"site": "O2", "mean": -2.28, "tensor": [[-3.18, 0, 0], [0, -1.85, 0], [0, 0, -1.8]]}], "infrared_active_frequencies_cm-1": [55, 83, 103, 148, 214, 226, 260, 334, 340, 571, 637], "permittivity_that_each_adds": [0.68, 0.43, 0.76, 0.46, 0.61, 1.06, 0.07, 1.07, 0.97, 0.62, 0.12], "other_optical_frequencies_cm-1": [47, 108, 134, 150, 154, 190, 281, 341, 410, 566, 589], "highest_polar_longitudinal_frequency_cm-1": 671}, "structure": {"cell": {"a": 3.863, "c": 12.823}, "sites": [["Ba", "2g", 0, 0, 0.2706], ["Ca", "1a", 0, 0, 0], ["Cu", "2h", 0.5, 0.5, 0.1169], ["Hg", "1d", 0.5, 0.5, 0.5], ["O", "2h", 0.5, 0.5, 0.346], ["O", "4i", 0, 0.5, 0.1214]], "relaxed_in": "r²SCAN", "starting_structure": "a calculated one from the Materials Project"}, "ground_state": {"method": "r²SCAN", "program": "dft", "energy_above_hull_meV_per_atom": 0, "magnetic_order": "antiferromagnetic"}, "notes_on_the_results": {"notes": ["Of the 6.85 that the ions add to the mean permittivity, 1.07 comes from the vibration at 334 cm⁻¹ (kinetic energy 85% O and 15% Cu), 1.06 from that at 226 cm⁻¹ (93% O) and 0.97 from that at 340 cm⁻¹ (65% O and 30% Ca). The lowest vibration that adds 0.1 or more is at 55 cm⁻¹ (66% Hg and 12% Cu), and adds 0.68. The polar vibrations' mean frequency, weighted by what each adds and taken over inverse squares, is 126 cm⁻¹.", "The lowest optical vibration's kinetic energy is 75% Ba, 15% O and 11% Cu, and the highest one's 87% O and 12% Hg.", "Where the gap without exact exchange is narrow or closed, as it is here, HSE06's electronic permittivity can be far off.", "Whether it has a gap depends on its magnetic state, since it is a metal in at least one other that was tried.", "The structure's symmetry forbids piezoelectricity.", "For comparison, the crystal was relaxed again and calculated wholly in PBEsol, with a U of 7 eV on Cu. Its volume there is 1.4% smaller. Its gap on the k-mesh is then 0.58 eV. That gives a mean electronic permittivity of 6.43 and a static one of 14.2, with the lowest vibration at 46 cm⁻¹. That relaxation, and any run in PBEsol with phonons or Berry phases, count in this record's times, but not in its values.", "The remaining notes are on the crystal's structure and ground state.", "Without a U, the gap in r²SCAN of a compound with moments on an open d shell can be several times too narrow."]}, "run_times": {"this_property": ["r²SCAN finite-difference Γ-point phonons with their ground state (24 atoms, 64 k-points, spin-polarised): 5.9 min on 16 vCPUs (Intel Xeon).", "r²SCAN single point with Berry-phase polarisation, 17 runs (24 atoms, 147 k-points, spin-polarised): 17 to 88 s each on 16 vCPUs, summing to 13 min.", "HSE06 single point (24 atoms, 32 k-points, spin-polarised): 33 s on 16 vCPUs (AMD EPYC).", "HSE06 DFPT permittivity and Born charges with their ground state (24 atoms, 32 k-points, further k-points of its own for the field's response, spin-polarised): 9.8 min on 32 vCPUs (AMD EPYC).", "PBEsol+U single point, 6 runs (24 atoms, spin-polarised): from 11 s (16 k-points, light settings) to 49 s (128 k-points) on 4 vCPUs (AMD EPYC), summing to 2.4 min.", "PBEsol+U search for the lowest filling of the orbitals, 2 runs (24 atoms, 8 k-points, spin-polarised, light settings): 13 s to 3.0 min each on 4 vCPUs (AMD EPYC).", "PBEsol+U relaxation (24 atoms, 64 k-points, spin-polarised, 5 steps): 21 s on 16 vCPUs (AMD EPYC).", "PBEsol+U single point with band energies, 3 runs (24 atoms, 100 k-points, spin-polarised): from 13 s (bands at 7 k-points) to 27 s (bands at 60 k-points) on 16 vCPUs (AMD EPYC), summing to 59 s.", "PBEsol+U DFPT Γ-point phonons, permittivity and Born charges with their ground state (24 atoms, 64 k-points, 216-point k-mesh for the density and further k-points of its own for the field's response, spin-polarised): 5.6 min on 32 vCPUs (Intel Xeon).", "Together these used 14 vCPU-hours."]}}